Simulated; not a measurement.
{"material": "amorphous Hf₅₄La₄₆ oxynitride with 15% N", "family": "amorphous high-κ oxides", "design": {"base": "Hf", "second": "La", "second_percent": 46, "third": null, "third_percent": 0, "fourth": null, "fourth_percent": 0, "nitrogen": 15}, "nominal_atomic_percent": {"Hf": 20.4, "La": 17.38, "N": 9.33, "O": 52.88}, "method": "One cell of this glass, which learned potentials quenched from the melt and DFT then relaxed. One cell's values scatter about the glass's. Springs kept the hot anions from pairing. So fast a quench leaves more disorder than a real glass has, and the composition may really crystallise or unmix. VASP then calculated the cells in r²SCAN+rVV10 at one k-point, without spin. A cell counts as relaxed if no force is over 0.15 eV/Å. A learned potential proposes how the ions follow a strain or a field, and directions in which it slides are pinned. That can leave one cell's modulus a fifth too high. The moduli are Voigt's averages, an upper bound. Neighbours are counted within 1.32 times the cation's usual distance to its three nearest anions, and their means are over the cations. The mean bond length averages each kind of bond's median. The formation energy is from the elements' crystals and molecules, whose runs had their own cutoff and k-meshes, with no correction. The electrons' responses are plain r²SCAN's. The spectrum is of independent electrons on a finer mesh, with the empty bands raised by HSE06's shift. Tauc's line is fitted where α is 30,000 to 200,000 per cm, and no gap is given where it ends well below the cells' lowest transitions. The index is at 633 nm, from ε∞ in a finite field, with that spectrum's dispersion.", "check_against_measurements": {"summary": "Against measurements on dense films and bulk glasses of oxides and oxynitrides, this method's mean error, and its root-mean-square error in a change, were: density 1% low and 5% (45 cases); Young's modulus 18% low and 21% (29 cases); index 1% high and 3% (34 cases); dielectric constant κ 3% low and 37% (76 cases); Tauc gap 13% low and 23% (31 cases, and 1 with no value). Over amorphous materials of all sorts, they were 1% high and 2% for 50 bond lengths, and 1% high and 13% for 53 coordination numbers. No formation energy or thermal conductivity was compared.", "properties": {"density": {"bar": "met", "least_change_taken_as_resolved": "12%"}, "Young's modulus": {"bar": "missed, with an error in a change of 21% (23% among films), against a bar of 11% and 64% for predicting no change", "least_change_taken_as_resolved": "26%"}, "refractive index": {"bar": "missed, with an error in a change of 4.1% among films, against a bar of 3.5% and 19% for predicting no change", "least_change_taken_as_resolved": "7%"}, "dielectric constant κ": {"bar": "missed, with an error in a change of 37% (45% among films), against a bar of 15% and 90% for predicting no change", "least_change_taken_as_resolved": "57%"}, "Tauc gap": {"bar": "missed, with an error in a change of 23%, against a bar of 9% and 39% for predicting no change", "least_change_taken_as_resolved": "26%"}, "mean bond length": {"bar": "missed, with an error in a change of 2.7% among films, against a bar of 2% and 22% for predicting no change", "least_change_taken_as_resolved": "4%"}, "mean coordination number": {"bar": "missed, with an error in a change of 13% (15% among films), against a bar of 10% and 69% for predicting no change", "least_change_taken_as_resolved": "17%"}}}, "known_limit": "In the comparison with measurements, five of nine films with much La or Zr had a calculated κ of 1.6 to 1.8 times the measured one, though two of LaLuO₃ had a third too little. So a rise in κ that comes from adding either may not be real.", "atoms_in_the_cell": {"Hf": 20, "La": 17, "N": 9, "O": 52}, "density_g_per_cm3": 8.026, "youngs_modulus_gpa": 107.972, "mean_coordination": 6.351, "mean_bond_length_angstrom": 2.29, "formation_energy_ev_per_atom": -3.427, "static_dielectric_constant": 22.703, "refractive_index": 2.188, "tauc_gap_ev": 4.124, "bulk_modulus_gpa": 106.934, "shear_modulus_gpa": 40.539, "electronic_dielectric_constant": 4.6, "hse06_gap_between_levels_at_gamma_ev": 4.022, "failures": [], "structure_from_the_learned_potential": {"cubic_cell_side_angstrom": 11.241, "positions_angstrom": {"Hf": [[4.393, 8.42, 1.217], [1.659, 6.724, 0.78], [6.433, 1.179, 5.106], [3.497, 1.996, 6.58], [3.894, 7.992, 4.199], [4.419, 10.112, 6.638], [4.672, 4.593, 0.787], [10.227, 7.936, 7.346], [0.296, 5.236, 9.024], [4.914, 4.636, 4.882], [9.074, 9.458, 4.717], [0.418, 1.822, 7.928], [2.282, 4.164, 3.362], [8.968, 3.128, 9.13], [2.024, 4.899, 6.358], [10.133, 7.924, 11.208], [1.149, 10.292, 5.882], [3.122, 3.714, 9.369], [5.898, 3.727, 7.844], [7.438, 2.504, 1.752]], "La": [[0.771, 9.894, 2.054], [4.068, 6.941, 9.221], [7.368, 5.656, 10.186], [8.446, 0.165, 7.35], [6.995, 7.044, 6.4], [3.62, 0.74, 2.976], [7.121, 8.936, 9.878], [11.081, 6.732, 3.917], [10.821, 1.472, 3.724], [6.971, 10.088, 2.295], [5.59, 1.0, 10.078], [10.101, 4.539, 1.128], [9.434, 0.256, 11.089], [1.561, 1.863, 0.358], [8.947, 4.294, 5.423], [7.254, 6.208, 2.586], [1.827, 9.884, 9.548]], "N": [[6.874, 5.233, 4.724], [3.109, 3.458, 5.142], [4.208, 4.595, 2.756], [8.686, 9.17, 6.745], [11.235, 7.693, 1.687], [1.932, 3.106, 7.468], [6.703, 4.202, 0.964], [0.466, 6.72, 10.37], [4.375, 2.339, 8.41]], "O": [[11.118, 0.698, 6.32], [4.122, 9.376, 8.463], [8.515, 9.297, 0.481], [7.786, 4.574, 7.887], [6.112, 1.666, 3.157], [2.704, 7.859, 2.47], [10.442, 3.497, 7.722], [7.52, 11.022, 9.445], [2.828, 9.212, 5.452], [11.043, 0.902, 1.431], [0.724, 4.683, 4.792], [7.183, 0.763, 0.809], [5.388, 6.786, 0.288], [2.522, 5.425, 8.378], [5.28, 8.551, 5.664], [2.907, 8.195, 11.071], [2.584, 0.133, 7.033], [9.942, 10.666, 3.356], [7.067, 2.427, 9.042], [0.525, 9.306, 7.661], [0.411, 6.185, 7.216], [9.073, 2.8, 2.808], [4.503, 9.872, 2.84], [1.075, 5.158, 2.014], [3.248, 6.188, 4.977], [8.992, 2.685, 11.2], [8.133, 2.018, 5.802], [5.092, 4.681, 9.529], [4.984, 5.313, 6.847], [11.138, 9.737, 10.936], [11.048, 8.842, 5.149], [1.252, 0.85, 9.486], [3.032, 5.396, 11.055], [7.498, 10.799, 4.553], [9.857, 1.3, 8.935], [2.54, 11.096, 0.95], [8.177, 8.214, 3.569], [9.462, 5.396, 3.226], [8.755, 6.467, 0.596], [4.356, 0.571, 5.175], [5.39, 7.579, 2.878], [9.348, 6.6, 5.988], [9.703, 4.839, 9.895], [6.319, 7.153, 8.663], [5.548, 9.727, 0.247], [1.469, 11.165, 4.04], [3.895, 2.8, 11.226], [9.313, 7.746, 9.166], [1.753, 2.406, 2.702], [5.509, 2.873, 5.981], [1.1, 3.628, 10.027], [6.063, 0.043, 6.947]]}}, "structure_relaxed_by_dft": {"cubic_cell_side_angstrom": 11.254, "positions_angstrom": {"Hf": [[4.367, 8.645, 1.101], [1.689, 6.766, 0.846], [6.46, 1.179, 5.097], [3.535, 1.936, 6.597], [3.94, 8.003, 4.097], [4.43, 10.084, 6.589], [4.614, 4.368, 0.861], [10.289, 7.918, 7.404], [0.297, 5.221, 9.07], [4.891, 4.56, 4.841], [9.118, 9.475, 4.707], [0.408, 1.835, 7.913], [2.224, 4.133, 3.443], [8.953, 3.133, 9.134], [2.246, 4.896, 6.482], [10.143, 7.936, 0.002], [1.183, 10.293, 5.859], [3.115, 3.646, 9.396], [5.863, 3.687, 7.873], [7.513, 2.56, 1.685]], "La": [[0.744, 9.901, 2.086], [4.095, 6.942, 9.247], [7.35, 5.66, 10.187], [8.429, 0.147, 7.368], [7.091, 7.191, 6.357], [3.595, 0.795, 3.001], [7.06, 8.871, 9.95], [11.138, 6.718, 3.986], [10.789, 1.469, 3.722], [6.987, 10.211, 2.314], [5.612, 0.903, 10.086], [10.171, 4.635, 1.107], [9.424, 0.218, 11.065], [1.514, 1.791, 0.367], [8.916, 4.303, 5.442], [7.284, 6.272, 2.604], [1.851, 9.912, 9.515]], "N": [[6.811, 5.294, 4.811], [3.093, 3.355, 5.161], [4.194, 4.343, 2.811], [8.751, 9.171, 6.735], [11.219, 7.719, 1.741], [1.988, 3.09, 7.538], [6.674, 4.287, 0.985], [0.405, 6.599, 10.541], [4.39, 2.286, 8.444]], "O": [[11.155, 0.706, 6.296], [4.119, 9.33, 8.414], [8.5, 9.306, 0.51], [7.749, 4.548, 7.912], [6.201, 1.636, 3.134], [2.69, 8.017, 2.413], [10.477, 3.534, 7.775], [7.557, 10.96, 9.453], [2.841, 9.192, 5.389], [10.996, 0.9, 1.416], [0.849, 4.769, 4.923], [7.243, 0.791, 0.801], [5.546, 7.306, 11.229], [2.449, 5.403, 8.568], [5.314, 8.565, 5.564], [2.859, 8.245, 11.02], [2.625, 0.071, 7.018], [9.885, 10.693, 3.294], [7.068, 2.381, 9.005], [0.548, 9.311, 7.646], [0.467, 6.272, 7.33], [9.073, 2.862, 2.841], [4.6, 9.952, 2.829], [1.098, 5.225, 2.095], [3.349, 6.165, 4.791], [8.935, 2.724, 11.229], [8.156, 2.028, 5.823], [5.077, 4.648, 9.571], [4.467, 5.059, 6.893], [11.155, 9.727, 10.924], [11.11, 8.894, 5.056], [1.281, 0.868, 9.453], [3.18, 5.492, 0.009], [7.557, 10.82, 4.621], [9.87, 1.312, 8.935], [2.568, 11.058, 0.972], [8.105, 8.226, 3.665], [9.471, 5.432, 3.252], [8.739, 6.483, 0.604], [4.393, 0.542, 5.153], [5.331, 7.582, 2.653], [9.419, 6.589, 6.013], [9.677, 4.835, 9.92], [6.34, 7.109, 8.541], [5.479, 10.034, 0.172], [1.479, 11.205, 4.04], [3.866, 2.679, 0.005], [9.357, 7.735, 9.191], [1.629, 2.426, 2.702], [5.542, 2.847, 5.994], [1.119, 3.63, 10.138], [6.041, 0.038, 6.955]]}}, "run_times": ["melt and quench on the learned potential PET-MAD-S 1.6 (with VASP's single points, to correct its pressure), 6 runs (98 to 103 atoms): 5,652 to 10,372 s each on 4 vCPUs (AMD EPYC, Intel Xeon).", "r²SCAN+rVV10 relaxation in VASP, 6 runs (98 to 103 atoms): 624 to 3,049 s each on 16 vCPUs (AMD EPYC, Intel Xeon).", "r²SCAN response to a field in VASP, 4 runs (98 to 103 atoms): 2,715 to 4,446 s each on 16 vCPUs (AMD EPYC).", "r²SCAN+rVV10 force constants in VASP, 4 runs (98 to 103 atoms): 1,060 to 1,921 s each on 16 vCPUs (AMD EPYC, Intel Xeon).", "r²SCAN+rVV10 elastic constants in VASP, 6 runs (98 to 103 atoms): 1,641 to 5,587 s each on 16 vCPUs (AMD EPYC, Intel Xeon).", "HSE06 levels in VASP, 4 runs (98 to 103 atoms): 394 to 1,115 s each on 16 vCPUs (AMD EPYC).", "r²SCAN optical spectrum in VASP, 4 runs (98 to 103 atoms): 1,071 to 1,511 s each on 16 vCPUs (AMD EPYC).", "a step, with no result: 8,398 s on 16 vCPUs (AMD EPYC)."]}